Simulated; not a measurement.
{"formula": "SrAgScSe3", "space_group": "Pnma", "property": "relaxed structure and formation energy", "method": {"name": "r²SCAN", "program": "dft", "known_error": "On compounds other than oxides and halides in our tests, it missed measured formation enthalpies by 0.06 eV per atom and volumes by 1.6% on average. Its competing phases and elements may have used any of our builds. Put on one zero, their energies agreed within 0.13 meV per atom in nine of ten, but about one magnetic run in fifty ended in another state."}, "notes": ["A learned potential took the relaxation's first steps, and DFT finished it. No distortion of lower symmetry was looked for, except any that an order of spins or orbitals brings, so the crystal may be unstable against one.", "The hull is built from a list of measured and predicted phases of these elements, in the same method. Most of those were relaxed by a learned potential and then loosely by DFT, which in a few left the potential's cell as it was.", "In our tests the cohesive energies of 22 transition metals missed by 0.4 eV per atom on average, and a compound carries its elements' errors in proportion.", "A label such as Se1 counts that element's sites, in the structure's order.", "Our list of phases has no other structure of this formula, so none was compared.", "r²SCAN puts Cu's and Ag's filled d levels too high, so such a compound's gap is typically 0.6 to 1.1 eV too narrow, and can close."], "structure": {"cell": {"a": 13.66, "b": 4.068, "c": 10.499}, "sites": [["Ag", "4c", 0.0043, 0.25, 0.0917], ["Sr", "4c", 0.2692, 0.25, 0.5481], ["Sc", "4c", 0.4857, 0.25, 0.8328], ["Se", "4c", 0.1181, 0.25, 0.8651], ["Se", "4c", 0.1427, 0.25, 0.2622], ["Se", "4c", 0.4017, 0.25, 0.0657]], "relaxed_in": "r²SCAN", "before_relaxation": {"source": "a calculated one from the Open Quantum Materials Database", "space_group": "Pnma", "cell": {"a": 13.623, "b": 4.065, "c": 10.521}, "sites": [["Ag", "4c", 0.0063, 0.25, 0.0943], ["Sr", "4c", 0.2696, 0.25, 0.5502], ["Sc", "4c", 0.4849, 0.25, 0.8325], ["Se", "4c", 0.119, 0.25, 0.8645], ["Se", "4c", 0.1461, 0.25, 0.2649], ["Se", "4c", 0.402, 0.25, 0.0665]]}}, "values": {"formation_energy_eV_per_atom": -1.642, "energy_above_hull_meV_per_atom": 16, "cohesive_energy_eV_per_atom": 4.35, "band_gap_eV": 1.16, "gap_is_direct": true, "least_direct_gap_eV": 1.16, "density_g_per_cm3": 5.43, "volume_Å3_per_atom": 24.31, "magnetic_order": "none", "dimensions_of_bonding": 3, "is_polar": false, "nearest_neighbours_Å": {"Ag–Se": 2.6, "Sc–Se": 2.7, "Sr–Se": 3.1}, "neighbours": {"Ag": "4 Se (1 at 2.60, 2 at 2.67 and 1 at 2.84 Å), 2 Ag at 2.80 Å and 2 Sc at 3.25 Å [AgSe₄ tetrahedron, angles 99 to 119°]", "Sr": "8 Se (7 at 3.10 to 3.46 and 1 at 3.92 Å) and 3 Ag (1 at 3.53 and 2 at 3.73 Å)", "Sc": "6 Se at 2.70 to 2.79 Å and 2 Ag at 3.25 Å [ScSe₆ octahedron, angles 84 to 102°]", "Se1": "3 Ag (2 at 2.67 and 1 at 2.84 Å), 1 Sc at 2.75 Å and 3 Sr (2 at 3.19 and 1 at 3.92 Å)", "Se2": "1 Ag at 2.60 Å, 2 Sc at 2.79 Å and 3 Sr (2 at 3.26 and 1 at 3.46 Å)", "Se3": "3 Sc (1 at 2.70 and 2 at 2.76 Å) and 2 Sr at 3.10 Å"}, "lowest_mixture_of_other_formulas": [{"formula": "SrSc2Se4", "space_group": "Pnma", "share_of_atoms": 0.583, "formation_energy_eV_per_atom": -2.106, "structure_is_by_analogy": true}, {"formula": "Ag2Se", "space_group": "P2_12_12_1", "share_of_atoms": 0.25, "formation_energy_eV_per_atom": -0.132, "structure_is_from": "the Materials Project"}, {"formula": "SrSe", "space_group": "Fm-3m", "share_of_atoms": 0.167, "formation_energy_eV_per_atom": -2.376, "structure_is_from": "the Materials Project"}], "energy_above_that_mixture_meV_per_atom": 16}, "notes_on_the_results": {"notes": ["Through its 4 Se, Ag shares edges with 2 Ag, 3 Sr and 2 Sc, and corners with 2 Ag (Ag–Se–Ag 99°), 6 Sr and 1 Sc. Through its 8 Se, Sr shares faces with 2 Sr and 1 Sc, edges with 3 Ag, 4 Sr and 3 Sc, and corners with 6 Ag and 6 Sc. Through its 6 Se, Sc shares a face with 1 Sr, edges with 2 Ag, 3 Sr and 4 Sc, and corners with 1 Ag and 6 Sr.", "The formation energy is relative to fcc Ag, fcc Sr (ferromagnetic in r²SCAN, unlike the real metal; the moments lower that metal by about 8 meV per Sr atom), hcp Sc (ferromagnetic in r²SCAN, unlike the real metal; the moments lower that metal by about 40 meV per Sc atom) and trigonal Se.", "No moments survive from a start with parallel spins.", "The band gap is direct, at Γ."]}, "run_times": {"relaxation_and_ground_state": ["The learned potential PET-MAD, first guess at the structure, which DFT may not use (24 atoms): 11 s on 4 vCPUs (AMD EPYC).", "r²SCAN single point (24 atoms, 20 k-points, spin-polarised): 21 s on 4 vCPUs (AMD EPYC).", "r²SCAN single point (24 atoms, 72 k-points): 23 s on 16 vCPUs (Intel Xeon).", "r²SCAN relaxation (24 atoms, 20 k-points, 5 steps): 24 s on 16 vCPUs (Intel Xeon).", "r²SCAN single point with band energies (24 atoms, 20 k-points, bands at 36 k-points): 34 s on 16 vCPUs (AMD EPYC).", "r²SCAN single point with band energies (24 atoms, 20 k-points, bands at 4 k-points): 33 s on 4 vCPUs (Intel Xeon).", "Together these used 26 vCPU-minutes."]}}